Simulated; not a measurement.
{"formula": "Mg2HgCdS4", "space_group": "I-42m", "property": "lattice thermal conductivity", "of": {"temperature_K": 600}, "method": {"name": "the phonons' Boltzmann equation with three-phonon, four-phonon and isotope scattering, and wave-like tunnelling between branches, on forces from r²SCAN", "program": "The DFT code, phono3py 4.13 and FourPhonon 1.3, with our own scripts for the force constants", "known_error": "In our tests near 300 K, some in PBEsol, crystals that were too anharmonic for this method or had imaginary modes came out at 0.3 to 4 times the measured value."}, "notes": ["Mg and Hg are ordered here on sites with like surroundings, over which a real sample may mix them at random. The conductivity is the ordered model's. Scattering by disorder is left out, so the disordered alloy's may be several times lower, above all where it mixes unlike masses.", "Wavevectors q are in the reciprocal axes of the conventional cell.", "The values leave out spin–orbit coupling.", "The remaining notes are on the crystal's structure and ground state.", "The gap in r²SCAN is typically 20 to 30% too narrow, by our tests."], "caution": "Some of these results are doubtful; see the notes after them.", "structure": {"cell": {"a": 5.799, "c": 11.475}, "sites": [["Mg", "4d", 0, 0.5, 0.25], ["Hg", "2a", 0, 0, 0], ["Cd", "2b", 0, 0, 0.5], ["S", "8i", 0.2479, 0.2479, 0.3673]], "relaxed_in": "r²SCAN", "starting_structure": "a calculated one from the Alexandria database"}, "values": {"conductivity_W_per_m_K": null}, "ground_state": {"method": "r²SCAN", "program": "dft", "energy_above_hull_meV_per_atom": 27, "magnetic_order": "none"}, "notes_on_the_results": {"notes": ["The conductivity isn't settled, since in displacements as large as thermal motion's at 600 K the cubic forces are 33.4% of the harmonic ones, and we trust force constants of the lattice at rest only up to 30%. Its phonons' widths are on average 5.5% of their frequencies. The fitted force constants give no imaginary phonon.", "The solution itself came to 1.60 W/(m K), as a mean over directions. That and the figures below may be far off, and count as no values. In our tests, crystals that were too anharmonic mostly came out at 0.4 to 0.9 times their measured conductivities, but CuI at 4 times. The force constants were fitted to the forces in 140 randomly displaced supercells, with Born charges found by perturbation theory with r²SCAN.", "By direction, the solution came to 1.98 W/(m K) in the plane of a and b, and 0.85 along c.", "The heat capacity is 1.67 MJ/(m³ K). In displacements as large as classical thermal motion's, the cubic forces are 33% of the harmonic ones. The strongest bonds set that figure, which says little of a loosely held atom. Over all the modes, most of which carry little heat, the phonons' widths are on average 5.5% of their frequencies, and would be 3.7% without four-phonon scattering. Four-phonon collisions make 37% of the scattering of those that carry the heat.", "Half of the heat is carried by phonons below 93 cm⁻¹, and nine tenths below 155, in a spectrum that reaches 385 and whose widest gap runs from 289 to 311. Half is carried by free paths of over 6.2 nm, in modes that hold 2.6% of the heat capacity. Half is carried by phonons that are faster than 2.2 km/s, and half by those that live longer than 2.2 ps. These medians follow whichever modes still carry the heat, so more scattering can raise them. Those figures are of the mean over directions. In the worst one, half of the heat is carried by modes that hold 0.12% of the heat capacity, and the carriers' velocities have a median component that way of 1.5 km/s, and their lifetimes a median of 17 ps. In the best, those are 2.2%, 2.0 km/s and 2.0 ps.", "By frequency, in steps of 25 cm⁻¹ from zero, the shares of the heat are 32, 9, 4, 13, 23, 8, 4, 2 and 1%, with 5% above 225. By branch, counted from the lowest at each wavevector, the first 6 carry 21, 13, 7, 2, 1 and 1%, and the other 18 together 55%.", "These are the 8 modes with the largest shares of the heat on this mesh of 1,210 wavevectors, each with its number of equivalent wavevectors, its frequency, speed and lifetime, and their joint share: branch 1 at q = (1/11, 0, 0), ×4, 10 cm⁻¹, 1.9 km/s, 140 ps, 4.5%; branch 2 at q = (1/11, 0, 0), ×4, 13 cm⁻¹, 2.4 km/s, 54 ps, 2.7%; branch 1 at q = (1/11, 0, 1/5), ×8, 12 cm⁻¹, 1.4 km/s, 80 ps, 2.7%; branch 3 at q = (1/11, 0, 0), ×4, 21 cm⁻¹, 3.7 km/s, 21 ps, 2.6%; branch 1 at q = (1/11, 1/11, 1/5), ×8, 16 cm⁻¹, 1.6 km/s, 62 ps, 2.1%; branch 1 at q = (0, 0, 1/5), ×2, 13 cm⁻¹, 2.1 km/s, 76 ps, 1.8%; branch 2 at q = (0, 0, 1/5), ×2, 13 cm⁻¹, 2.1 km/s, 76 ps, 1.8%; branch 1 at q = (1/11, 1/11, 0), ×4, 11 cm⁻¹, 1.4 km/s, 100 ps, 1.6%. The modes nearest Γ also stand for the longer waves that the mesh misses, so their shares, and those of the lowest frequencies, depend on the mesh. The four-phonon rates are sampled at random, so the lifetime and share of a mode that is scattered mostly that way can be far off.", "It would be 69% higher without four-phonon scattering, 1% higher with one isotope of each element, and 1% lower by relaxation times, which treat every collision as resisting the flow. Tunnelling between modes gives 12% of it, or 0.19 W/(m K), which is left out of the shares of the heat above. Our own correction for the longest sound waves, which phono3py's mesh samples poorly, gives 9% of the conductivity. In grains of 100 nm, whose walls scatter every phonon, it is 1.32 W/(m K), or 82% as much. Of the heat in those grains, tunnelling aside, half is carried below 102 cm⁻¹ and nine tenths below 171, and the lowest three branches carry 29%. With the bulk crystal's tunnelling, the conductivity within such a grain is 1.67 W/(m K) along a, 1.67 along b and 0.60 along c. Tunnelling isn't calculated again for the mean values without four-phonon scattering, with one isotope of each element and in grains, but is held at 0.19 W/(m K).", "By the fitted force constants, the lowest optical mode at Γ is 46 cm⁻¹, moving the atoms mostly along c, with 46% of its kinetic energy on Hg and 44% on Cd; and the lowest mode of the waves that double the cell, at q = (1/2, 1/2, 0), is 31 cm⁻¹, moving the atoms mostly perpendicular to c, with 70% of its kinetic energy on Hg and 21% on Cd. Under 40 cm⁻¹ the fit can be off by tens of cm⁻¹, and can hide a weak instability.", "At 600 K its phonons are strongly damped. Heat then also shifts their frequencies, which is left out, and can change the value by a third or more.", "A separate calculation of its harmonic spectrum, by frozen waves, found no imaginary mode at its own wavevectors."]}, "run_times": {"this_property": ["Drawing of randomly displaced supercells: 1 s on 4 vCPUs (AMD EPYC).", "r²SCAN single point, 80 runs: from 9 s (40 atoms, 9 k-points) to 21 s (40 atoms, 12 k-points) on 16 vCPUs (AMD EPYC), summing to 17 min.", "r²SCAN single point, 64 runs: from 13 s (24 atoms, 9 k-points) to 31 s (40 atoms, 6 k-points) on 4 vCPUs (AMD EPYC), summing to 22 min.", "r²SCAN DFPT permittivity and Born charges with their ground state (8 atoms, 75 k-points, further k-points of its own for the field's response): 40 s on 4 vCPUs (AMD EPYC).", "phono3py and FourPhonon, phonon Boltzmann transport with three-phonon scattering and randomly sampled four-phonon processes, after a fit of force constants to given forces (8 atoms, 1,210 three-phonon q-points): 2.6 min on 16 vCPUs (Intel Xeon).", "Together these used 6.7 vCPU-hours."]}}